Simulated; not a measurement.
{"formula": "Ag2Cr2O7", "space_group": "P-1", "property": "surface energy and band edges", "of": {"face": "(1 0 -1)", "termination": "O, with O at 0.32 Å and CrO at 0.51 Å beneath it as cut"}, "method": {"name": "r²SCAN on a slab, with HSE06 for the band edges that are marked so", "program": "dft", "known_error": "In our tests on ten faces, ionisation energies were on average 0.4 eV off in HSE06 and 0.8 in r²SCAN, and up to 1.1 and 1.7 too low (MgO), and seven faces' affinities 0.3 and 0.4 eV off on average, and up to 0.9 and 1.2; the surface energy is untested."}, "notes": ["The slab has no spin, so any moment that Cr would take up at the face is left out.", "The cut breaks 7.7 Ag–O (2.33 to 2.66 Å) and 3.9 Cr–O (1.60 Å) bonds per nm², for the two new faces together.", "The slab is bare and stoichiometric. A learned potential (PET-OMat) chose its cut and starting positions, from which r²SCAN relaxed it, with its middle held. A reconstruction may have been missed.", "The remaining notes are on the crystal's structure and ground state.", "The gap in r²SCAN is typically 20 to 30% too narrow, by our tests."], "caution": "Some of these results are doubtful; see the notes after them.", "values": {"surface_energy_J_per_m2": 0.25, "ionisation_energy_eV": 7.46, "electron_affinity_eV": 6.0, "ionisation_energy_hse06_eV": 8.17, "electron_affinity_hse06_eV": 5.72, "gap_at_face_eV": 1.46, "tensile_surface_stress_averaged_over_directions_N_per_m": 0.7, "outer_atoms_move_out_from_slab_middle_A": {"O": 0.07}}, "structure": {"cell": {"a": 6.529, "b": 6.843, "c": 7.091, "alpha": 91.83, "beta": 112.16, "gamma": 94.39}, "sites": [["Ag", "2i", 0.2327, 0.1306, 0.4544], ["Ag", "2i", 0.2549, 0.6505, 0.181], ["Cr", "2i", 0.2555, 0.1594, 0.9809], ["Cr", "2i", 0.3, 0.6559, 0.6852], ["O", "2i", 0.0463, 0.6394, 0.6637], ["O", "2i", 0.1278, 0.3508, -0.0031], ["O", "2i", 0.1666, 0.0674, 0.7485], ["O", "2i", 0.231, 0.0016, 0.1398], ["O", "2i", 0.343, 0.7955, 0.5174], ["O", "2i", 0.3882, 0.4424, 0.6659], ["O", "2i", 0.4609, 0.7566, 0.9358]], "relaxed_in": "r²SCAN", "starting_structure": "a measured one from the Crystallography Open Database", "slab": {"atoms": 66, "thickness_A": 16.9, "surface_cell": {"a": 6.84, "b": 7.61, "gamma": 95.5}}}, "ground_state": {"method": "r²SCAN", "program": "dft", "energy_above_hull_meV_per_atom": 0, "magnetic_order": "none"}, "notes_on_the_results": {"notes": ["Relaxing forms new Cr–O bonds of 1.56 Å in place of severed ones.", "It moves O atoms by up to 2.4 Å, so the values are of a face that has rearranged, and may no longer end as it was cut.", "Another cut of this face gives 0.25 J/m²."]}, "run_times": {"this_property": ["The learned potential PET-OMat, first guess at the structure, which DFT may not use (22 atoms): 19 s on 4 vCPUs (AMD EPYC).", "The learned potential PET-OMat, screening and relaxations of candidate slabs, 3 runs (at most 128 atoms): from 3.1 min (1 face) to 11 min (17 faces) on 16 vCPUs, summing to 18 min.", "r²SCAN relaxation in a fixed cell, 8 runs (9 k-points, cell with vacuum): from 30 s (44 atoms, 8 steps) to 1.7 min (44 atoms, 10 steps) on 16 vCPUs, summing to 7.5 min.", "r²SCAN single point, 9 runs: from 9 s (22 atoms, 48 k-points) to 35 s (66 atoms, 9 k-points, cell with vacuum) on 16 vCPUs (Intel Xeon), summing to 3.7 min.", "r²SCAN single point, 6 runs: from 10 s (22 atoms, 36 k-points) to 17 s (44 atoms, 4 k-points, cell with vacuum) on 4 vCPUs, summing to 88 s.", "r²SCAN single point with band energies, 5 runs: from 14 s (22 atoms, 60 k-points, bands at 1 k-point) to 56 s (66 atoms, 9 k-points, bands at 20 k-points, cell with vacuum) on 16 vCPUs, summing to 3.1 min.", "r²SCAN single point with band energies (22 atoms, 36 k-points, bands at 1 k-point): 8 s on 4 vCPUs (AMD EPYC).", "HSE06 single point with band energies (22 atoms, 60 k-points, bands at 4 k-points): 41 s on 32 vCPUs (AMD EPYC).", "HSE06 single point, 4 runs (44 atoms, 4 k-points, cell with vacuum): 45 to 69 s each on 16 vCPUs, summing to 3.9 min.", "Together these used 10 vCPU-hours.", "These runs were for 4 cuts of its faces together."]}}